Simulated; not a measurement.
{"formula": "LiNi2Si", "space_group": "Fm-3m", "property": "orbital make-up of the electronic states", "method": {"name": "r²SCAN, with Löwdin's projections of the states", "program": "our DFT code", "known_error": "In our tests on 61 crystals, our DFT code and VASP agreed within 0.05 eV on a centre and 1 point on a share nine times in ten, but another choice of orbitals often changes a share by 10 to 60% of itself, and typically moves a centre by 0.1 eV, or by 0.3 for an early metal's d and 0.7 for a metal's p."}, "notes": ["Our DFT code projects the states on free atoms' orbitals, made orthogonal by Löwdin's method, and our own script averages over energy, so counts and shares are approximate.", "A shell's centre is the mean energy of the middle 80% of its filled states, over all its element's atoms, and its marks are the means around their 10% and 90% points. Its count includes its share of the bonds, so a formally empty shell has one too.", "Energies are from the Fermi level, and states are counted down to −12 eV, or −17 for Si 3p. A shell may have gaps between its marks, so its centre is a mean and needn't be a level. Weight in a distant band can pull a mark far out, and the centre too.", "Densities of states are of both spins, and are converged to about 5%, except beside narrow peaks and in dips. Those at the Fermi level are averaged over about 0.1 eV, so beside a steep edge they take in its tail.", "The rest of the states lies in shells that aren't named, such as most elements' outer s, or in no orbital, as between the atoms. Most metals' empty p shells aren't projected on, so their neighbours' counts and shares take in part of that weight."], "values": {"filled_shells": {"Ni 3d": {"electrons_per_atom": 9.0, "centre_eV": -2.33, "lower_mark_eV": -4.0, "upper_mark_eV": -1.1}, "Si 3p": {"electrons_per_atom": 3.4, "centre_eV": -4.42, "lower_mark_eV": -6.3, "upper_mark_eV": -1.5}}, "states_at_the_fermi_level_per_eV_per_atom": 0.54, "mean_states_per_eV_per_atom_in_ranges_from_the_fermi_level": {"−1.5 to 0 eV": 0.52, "−0.3 to 0 eV": 0.73, "0 to 0.3 eV": 0.47, "0 to 1.5 eV": 0.34}, "shares_at_the_fermi_level_percent": {"Ni 3d": 67, "Si 3p": 20, "the rest": 13}, "states_at_the_fermi_level_per_eV_per_atom_of_its_element": {"Ni 3d": 0.72, "Si 3p": 0.44}}, "structure": {"cell": {"a": 5.486}, "sites": [["Li", "4a", 0, 0, 0], ["Ni", "8c", 0.25, 0.25, 0.25], ["Si", "4b", 0.5, 0.5, 0.5]], "relaxed_in": "r²SCAN", "starting_structure": "a calculated one from the Materials Project"}, "ground_state": {"method": "r²SCAN", "program": "our DFT code", "energy_above_hull_meV_per_atom": 0, "magnetic_order": "none"}, "notes_on_the_results": {"notes": ["Within 1.5 eV of the Fermi level the density of states, per eV and atom and averaged over about 0.1 eV, is highest (1.72) at the lower end of that range. Within 1.5 eV of the Fermi level it is lowest (0.21) at −0.65 eV."]}, "run_times": {"this_property": ["Our DFT code, r²SCAN single point with density of states (4 atoms, 11×11×11 k-mesh, 21×21×21 k-mesh for the density of states): 7 s on 4 vCPUs (AMD EPYC)."]}}